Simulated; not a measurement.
{"formula": "C36H30Cl6Te3", "space_group": "R-3", "property": "relaxed structure and formation energy", "method": {"name": "r²SCAN+rVV10", "program": "dft", "known_error": "On molecular and organic crystals with hydrogen in our tests, none with a Hubbard U, it put 14 formation energies 0.1 eV per atom below their measured enthalpies, and made volumes 5% too small, on average. Its competing phases and elements may have used any of our builds. Put on one zero, their energies agreed within 0.13 meV per atom in nine of ten, but about one magnetic run in fifty ended in another state."}, "notes": ["A learned potential took the relaxation's first steps, and DFT finished it. No distortion of lower symmetry was looked for, except any that an order of spins or orbitals brings, so the crystal may be unstable against one.", "The values with spin–orbit coupling rest on a further run, with no atom moved. All the others leave it out.", "The hull is built from a list of measured and predicted phases of these elements, in the same method. Most of those were relaxed by a learned potential and then loosely by DFT, which in a few left the potential's cell as it was.", "The formation energy leaves out zero-point energy, which matters with so much hydrogen.", "The cohesive energy is relative to free atoms, and not to free molecules.", "An organic compound can lie far above the hull and still keep, since its bonds change only over high barriers.", "The groups are judged by their atoms' distances, and leave out bonds to metals.", "A label such as C1 counts that element's sites, in the structure's order.", "Our list of phases has no other structure of this formula, so none was compared.", "In a crystal of molecules, the gap in r²SCAN+rVV10 was typically 35 to 45% narrower than by G₀W₀ in our tests.", "With spin–orbit coupling a gap in r²SCAN+rVV10 is usually too narrow, so it needn't be nearer the real one than the gap without."], "caution": "Some of these results are doubtful; see the notes after them.", "values": {"formation_energy_eV_per_atom": -0.04, "energy_above_hull_meV_per_atom": 170, "cohesive_energy_eV_per_atom": 4.88, "band_gap_eV": 3.37, "gap_is_direct": true, "least_direct_gap_eV": 3.37, "density_g_per_cm3": 1.94, "volume_Å3_per_atom": 12.07, "magnetic_order": "none", "formation_energy_with_spin_orbit_eV_per_atom": -0.039, "band_gap_with_spin_orbit_eV": 2.98, "least_direct_gap_with_spin_orbit_eV": 2.98, "covalent_groups_of_non_metals_per_formula_unit": {"C18H15Te": 2, "TeCl6": 1}, "dimensions_of_bonding": 0, "is_polar": false, "nearest_neighbours_Å": {"C–H": 1.08, "C–C": 1.39, "C–Te": 2.12, "Te–Cl": 2.57}, "neighbours": {"C1, C2, C4, C5 and C6": "1 H at 1.08 to 1.09 Å and 2 C at 1.39 Å (C–C–C 119 to 120°)", "C3": "2 C at 1.39 Å (121° apart) and 1 Te at 2.12 Å", "H1, H2, H3, H4 and H5": "1 C at 1.08 to 1.09 Å", "Te1": "6 Cl at 2.57 Å [TeCl₆ octahedron]", "Te2": "3 C at 2.12 Å", "Cl": "1 Te at 2.57 Å"}, "lowest_mixture_of_other_formulas": [{"formula": "CH4", "space_group": "I-43m", "share_of_atoms": 0.5, "formation_energy_eV_per_atom": -0.258, "structure_is_from": "the Materials Project"}, {"formula": "C", "share_of_atoms": 0.38}, {"formula": "TeCl4", "space_group": "C2/c", "share_of_atoms": 0.08, "formation_energy_eV_per_atom": -0.803, "structure_is_from": "the Materials Project"}, {"formula": "Te3Cl2", "space_group": "P2_1/c", "share_of_atoms": 0.04, "formation_energy_eV_per_atom": -0.421, "structure_is_from": "the Materials Project"}], "energy_above_that_mixture_meV_per_atom": 170}, "structure": {"cell": {"a": 14.14, "c": 15.69}, "sites": [["C", "18f", 0.0053, 0.3935, 0.0894], ["C", "18f", 0.0228, 0.7191, 0.6415], ["C", "18f", 0.0241, 0.1406, 0.3429], ["C", "18f", 0.0382, 0.813, 0.6824], ["C", "18f", 0.0509, 0.5025, 0.1127], ["C", "18f", 0.0849, 0.8971, 0.4063], ["H", "18f", -0.0013, 0.7329, 0.2115], ["H", "18f", 0, 0.8476, 0.4246], ["H", "18f", 0.0131, 0.5263, 0.1619], ["H", "18f", 0.0167, 0.2782, 0.0067], ["H", "18f", 0.0979, 0.8483, 0.7332], ["Te", "3a", 0, 0, 0], ["Te", "6c", 0, 0, 0.2757], ["Cl", "18f", 0.0843, 0.1699, 0.9044]], "relaxed_in": "r²SCAN+rVV10", "before_relaxation": {"source": "a measured one from the Crystallography Open Database", "space_group": "R-3", "cell": {"a": 14.217, "c": 15.852}, "sites": [["C", "18f", 0.0089, 0.3946, 0.0883], ["C", "18f", 0.0232, 0.7211, 0.6429], ["C", "18f", 0.0237, 0.1399, 0.341], ["C", "18f", 0.0376, 0.814, 0.6842], ["C", "18f", 0.0541, 0.5017, 0.1119], ["C", "18f", 0.0854, 0.9004, 0.4058], ["H", "18f", 0.0073, 0.7282, 0.217], ["H", "18f", 0.0116, 0.8593, 0.4228], ["H", "18f", 0.0212, 0.5215, 0.1552], ["H", "18f", 0.0223, 0.2905, 0.0077], ["H", "18f", 0.0887, 0.8452, 0.7289], ["Te", "3a", 0, 0, 0], ["Te", "6c", 0, 0, 0.275], ["Cl", "18f", 0.0819, 0.1673, 0.9057]]}}, "measured": ["Measured at 150 K: a = 14.217 Å and c = 15.852 Å (Acta Crystallographica E, 2004; COD 2203563). The relaxed volume is 2.1% smaller. In the measured cell, the relaxed fractional coordinates put every atom but H within 0.06 Å of its measured place, and every H within 0.20 Å. A measured place of H is often rough, above all where it was found with X-rays, which hardly see H and put it too near the atom that it is bonded to."], "notes_on_the_results": {"notes": ["The strongest bonds, judged by their lengths, form separate C₁₈H₁₅Te and TeCl₆ groups, and the shortest contact between those is H–H at 2.42 Å. That joins two of one kind of part, and not parts of different kinds. Between atoms other than H it is C–C at 3.45 Å.", "The formation energy is relative to graphite, H₂ molecules, trigonal Te and Cl₂ molecules.", "No moments survive from a start with parallel spins.", "The band gap is direct, at the zone-boundary point k = (0, 1, 0.5). Here k is in the reciprocal axes of the conventional cell.", "Its band edges weren't searched for again with spin–orbit coupling, so its gap with that may be too wide."]}, "run_times": {"relaxation_and_ground_state": ["The learned potential PET-MAD, first guess at the structure, which DFT may not use (75 atoms): 24 s on 4 vCPUs (Intel Xeon).", "r²SCAN+rVV10 single point, 2 runs (75 atoms): 11 s (2×2×2 k-mesh) and 30 s (3×3×3 k-mesh, spin-polarised) on 16 vCPUs (Intel Xeon).", "r²SCAN+rVV10 relaxation, 2 runs (75 atoms): 24 s (54 k-points, 2 steps) and 74 s (3×3×3 k-mesh, 11 steps) on 16 vCPUs (Intel Xeon).", "r²SCAN+rVV10 single point with band energies, 2 runs (75 atoms, 3×3×3 k-mesh): 29 s (bands at 39 k-points) and 34 s (bands at 34 k-points) on 16 vCPUs (Intel Xeon).", "r²SCAN+rVV10+SOC single point with band energies (75 atoms, 2×2×2 k-mesh, bands at 8 k-points): 31 s on 16 vCPUs (Intel Xeon).", "Together these used 64 vCPU-minutes."]}}